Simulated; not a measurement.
{"formula": "Y6Ru5Zn", "space_group": "Cmmm", "property": "orbital make-up of the electronic states", "method": {"name": "r²SCAN, with Löwdin's projections of the states", "program": "our DFT code", "known_error": "In our tests on 61 crystals, our DFT code and VASP agreed within 0.05 eV on a centre and 1 point on a share nine times in ten, but another choice of orbitals often changes a share by 10 to 60% of itself, and typically moves a centre by 0.1 eV, or by 0.3 for an early metal's d and 0.7 for a metal's p."}, "notes": ["Our DFT code projects the states on free atoms' orbitals, made orthogonal by Löwdin's method, and our own script averages over energy, so counts and shares are approximate.", "A shell's centre is the mean energy of the middle 80% of its filled states, over all its element's atoms, and its marks are the means around their 10% and 90% points. Its count includes its share of the bonds, so a formally empty shell has one too.", "In our tests against measurement (in arXiv:1505.05245 and arXiv:2007.11150), r²SCAN put the d states of Zn and Cd 1.6 to 3.2 eV too high.", "Energies are from the Fermi level, and states are counted down to −12 eV, or −17 for Y 4d and Zn 3d. A shell may have gaps between its marks, so its centre is a mean and needn't be a level. Weight in a distant band can pull a mark far out, and the centre too.", "Densities of states are of both spins, and are converged to about 5%, except beside narrow peaks and in dips. Those at the Fermi level are averaged over about 0.1 eV, so beside a steep edge they take in its tail.", "The rest of the states lies in shells that aren't named, such as most elements' outer s, or in no orbital, as between the atoms. Most metals' empty p shells aren't projected on, so their neighbours' counts and shares take in part of that weight.", "The d shell of Y is wide enough to take in part of the neighbours' states, so its weight in the filled states and at the Fermi level can be too high."], "structure": {"cell": {"a": 4.838, "b": 14.48, "c": 6.824}, "sites": [["Y", "4k", 0, 0, 0.2414], ["Y", "8n", 0, 0.3299, 0.2467], ["Ru", "2b", 0.5, 0, 0], ["Ru", "4i", 0, 0.1661, 0], ["Ru", "4j", 0, 0.1643, 0.5], ["Zn", "2c", 0.5, 0, 0.5]], "relaxed_in": "r²SCAN", "starting_structure": "a calculated one from the Alexandria database"}, "values": {"filled_shells": {"Y 4d": {"electrons_per_atom": 2.1, "centre_eV": -1.8, "lower_mark_eV": -3.2, "upper_mark_eV": -0.5}, "Ru 4d": {"electrons_per_atom": 7.5, "centre_eV": -1.48, "lower_mark_eV": -2.6, "upper_mark_eV": -0.6}, "Zn 3d": {"electrons_per_atom": 9.9, "centre_eV": -7.3, "lower_mark_eV": -7.3, "upper_mark_eV": -7.3}}, "states_at_the_fermi_level_per_eV_per_atom": 0.49, "mean_states_per_eV_per_atom_in_ranges_from_the_fermi_level": {"−1.5 to 0 eV": 1.54, "−0.3 to 0 eV": 0.59, "0 to 0.3 eV": 0.38, "0 to 1.5 eV": 0.42}, "shares_at_the_fermi_level_percent": {"Y 4d": 40, "Ru 4d": 35, "the rest": 25}, "states_at_the_fermi_level_per_eV_per_atom_of_its_element": {"Y 4d": 0.4, "Ru 4d": 0.41, "Zn 3d": 0.013}}, "ground_state": {"method": "r²SCAN", "program": "our DFT code", "energy_above_hull_meV_per_atom": 5, "magnetic_order": "none"}, "notes_on_the_results": {"notes": ["Within 1.5 eV of the Fermi level the density of states, per eV and atom and averaged over about 0.1 eV, is highest (2.26) at the lower end of that range. Within 1.5 eV of the Fermi level it is lowest (0.28) at +1.10 eV."]}, "run_times": {"this_property": ["Our DFT code, r²SCAN single point with density of states (12 atoms, 320 k-points, 1,960-point k-mesh for the density of states): 42 s on 16 vCPUs (AMD EPYC)."]}}